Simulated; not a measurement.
{"formula": "Cs2NaErCl6", "space_group": "Fm-3m", "property": "point defect", "of": {"defect": "Na vacancy"}, "method": {"name": "HSE06 supercell at one k-point, with the atoms held where r²SCAN+rVV10 left them after a search in PBEsol, and corrected for its size", "program": "VASP 6.6.1, with our DFT code for the band gap and the permittivities, and pydefect 0.10.1 for the correction", "known_error": "This sort of defect wasn't checked systematically, but donors' levels deeper than 0.1 eV were 0.3 eV from measured ones on average, and anion vacancies' 0.5 eV; it binds localised holes less deeply than our study in r²SCAN, by up to 2 eV in the widest gaps."}, "notes": ["Charges from +1 to −1 were calculated, in a supercell of 50 atoms whose images lie 10.6 Å apart. There, at one mean-value k-point, away from Γ, VASP relaxed ten defect structures with PBEsol, and then, with r²SCAN+rVV10, the best at each charge that the defect held. A relaxation stops, often at its first step in the second functional, once it is predicted to gain under 4 meV more in the first or 8 meV in the second, and that gain is counted. One that runs out of steps may have up to 50 meV left. The size correction (after Kumagai and Oba) uses a static permittivity of 7.1.", "Only the nearest neighbours are listed, so longer bonds may be left out.", "The remaining notes are on the crystal's structure and ground state.", "Er is calculated as trivalent, with its 4f electrons held in the core, so their moment and levels are left out. Its PAW file is pslibrary's, regenerated with an added f projector that was set by agreement with VASP.", "The gap in r²SCAN+rVV10 is usually too narrow, but the 4f levels that are left out, above all Pr's and Tb's, can really lie inside a wide gap, and make the real one narrower still."], "caution": "Some of these results are doubtful; see the notes after them.", "structure": {"cell": {"a": 10.59}, "sites": [["Cs", "8c", 0.25, 0.25, 0.25], ["Na", "4a", 0, 0, 0], ["Er", "4b", 0.5, 0.5, 0.5], ["Cl", "24e", 0.2555, 0, 0]], "relaxed_in": "r²SCAN+rVV10", "starting_structure": "a calculated one from the Materials Project"}, "values": {"host_band_gap_eV": 6.71, "stable_charges": [1, -1], "further_charges_may_be_stable": true, "transition_levels": [{"charges": "+1/-1", "above_valence_band_eV": 1.05, "below_conduction_band_eV": 5.67}]}, "ground_state": {"method": "r²SCAN+rVV10", "program": "our DFT code", "energy_above_hull_meV_per_atom": 0, "magnetic_order_without_4f_moments": "none"}, "notes_on_the_results": {"notes": ["VASP then ran HSE06 on three of the defect's structures and on the perfect cell, with the atoms held. Those are the states that were stable in r²SCAN or might become so, and the hybrid hasn't tested any other charge. The valence-band top is the perfect cell's highest level, moved by r²SCAN's step from its k-point to the true top, and the gap of 6.7 eV is HSE06's by our DFT code. The 4f electrons of Er are held in the core, so any band edge, level or trapping that they would bring is left out.", "As the Fermi level rises through the gap, the defect's charge goes from +1 to −1. (+1/−1) lies 1.05 eV above the valence-band top and 5.67 eV below the conduction-band bottom. It takes more than one electron at once (negative U), and there the charge 0 lies 0.32 eV higher.", "Counting from the valence-band top, the study from r²SCAN+rVV10's energies, in the same gap, has (+1/0) unsettled at 0.10 eV; (0/−1) at 1.70 eV. That study's energy at a charge of 0 isn't plain r²SCAN's, whose self-interaction tends to spread a carrier. The trapped hole's energy is taken from its orbital, as calculated in the same structure without that carrier.", "At a charge of −1, its 6 nearest Cl (at first 2.71 Å away) move about 0.05 Å outwards. At a charge of +1, one Cl atom nearby moves 1.9 Å, and then has 1 Cl at 2.04 Å.", "At a charge of +1, HSE06 leaves a force of 0.9 eV/Å, net of any in the perfect cell, on an atom, so that state might gain up to some tenths of an eV by relaxing. With self-interaction taken out, the study in r²SCAN traps a hole 1.70 eV from the valence-band top, at a charge of 0. Methods can differ by half an eV or more on such a carrier, even on one structure.", "The study in r²SCAN has these doubts, which the hybrid hasn't tested. With the Fermi level at the valence-band top, Er on Na's site and a distant vacancy of Er together cost 2.5 eV less, so there this vacancy may turn into such a pair.", "HSE06 often makes so wide a gap too narrow, by a few tenths of an eV or, in the widest, by over 2 eV, so levels may lie further from one edge or both than is given, and one just inside the true gap may be missed."]}, "run_times": {"this_property": ["Our DFT code, r²SCAN single point, 2 runs (10 atoms): 7 s (3×3×3 k-mesh) and 7 s (5×5×5 k-mesh) on 4 vCPUs (AMD EPYC).", "Our DFT code, r²SCAN single point with band energies, 3 runs (10 atoms): from 7 s (3×3×3 k-mesh, bands at 2 k-points) to 10 s (3×3×3 k-mesh, bands at 20 k-points) on 4 vCPUs (AMD EPYC), summing to 26 s.", "Our DFT code, HSE06 single point (10 atoms, 16 k-points): 16 s on 16 vCPUs (AMD EPYC).", "Our DFT code, r²SCAN DFPT Γ-point phonons, permittivity and Born charges with their ground state (10 atoms, 3×3×3 k-mesh, 4×4×4 k-mesh for the field's response in a reduced basis, 10×10×10 k-mesh for the sum of the electric susceptibility): 4.0 min on 4 vCPUs (AMD EPYC).", "pydefect, finite-size charge corrections, 19 runs: 2 to 4 s each on 4 vCPUs, summing to 50 s.", "Its runs, timed or not, include those on the perfect crystal, and the semilocal search for the defect's structures."]}}